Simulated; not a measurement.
{"formula": "C24H28Nd2O26", "space_group": "P-1", "property": "effective masses", "method": {"name": "r²SCAN+rVV10 without spin–orbit coupling or phonons, as the bare bands' conductivity masses, averaged over each edge's carriers at 300 K", "program": "Our DFT code and BoltzTraP2 26.3.1"}, "notes": ["A carrier's mass is the harmonic mean over directions.", "The distance to the next band is the least at one k-point, among the states within 0.1 eV of the edge.", "A density-of-states mass gives the effective density of states at 300 K, and can lie under the conductivity mass where a band isn't parabolic.", "Real 4f levels, which are left out, can lie within the gap, and then take the place of a band edge.", "Values are capped at 50 mₑ. A heavier mass is only rough, and the interpolation's noise can make it far too light.", "Coordinates of k are in the reciprocal axes of the conventional cell.", "The remaining notes are on the crystal's structure and ground state.", "Nd is calculated as trivalent, with its 4f electrons held in the core, so their moment and levels are left out. Its PAW file is pslibrary's, regenerated with an added f projector that was set by agreement with VASP.", "The gap in r²SCAN+rVV10 is usually too narrow, but the 4f levels that are left out, above all Pr's and Tb's, can really lie inside a wide gap, and make the real one narrower still."], "caution": "Some of these results are doubtful; see the notes after them.", "structure": {"cell": {"a": 7.926, "b": 9.677, "c": 10.846, "alpha": 74.76, "beta": 74.22, "gamma": 75.6}, "sites": [["Nd", "2i", 0.0429, 0.297, 0.1421], ["H", "2i", 0.0225, 1.017, 0.7427], ["H", "2i", -0.0129, 0.4605, 0.7204], ["H", "2i", 0.0869, 0.1452, 0.5188], ["H", "2i", 0.1449, 0.9734, 0.1398], ["H", "2i", 0.1843, 0.7705, 0.5399], ["H", "2i", 0.2398, 0.79, 0.9691], ["H", "2i", 0.2296, 0.5566, 0.0878], ["H", "2i", 0.2607, 0.4547, 0.4095], ["H", "2i", 0.3186, 0.6639, 0.89], ["H", "2i", 0.3099, 0.0248, 0.9521], ["H", "2i", 0.3326, 0.4379, 0.1905], ["H", "2i", 0.3695, 0.9649, 0.7381], ["H", "2i", 0.4627, 0.8923, 0.9344], ["H", "2i", 0.447, 0.7866, 0.2201], ["C", "2i", 0.2154, 0.3299, 0.8592], ["C", "2i", 0.2272, 0.4047, 0.6164], ["C", "2i", 0.2785, 0.1394, 0.3157], ["C", "2i", 0.3107, 0.3346, 0.7215], ["C", "2i", 0.3171, 0.0481, 0.5464], ["C", "2i", 0.327, 0.4033, 0.4897], ["C", "2i", 0.3914, 0.6594, 0.6716], ["C", "2i", 0.3915, 0.0675, 0.4107], ["C", "2i", 0.4077, 0.7264, 0.4289], ["C", "2i", 0.4265, 0.9806, 0.6337], ["C", "2i", 0.4922, 0.6601, 0.5351], ["C", "2i", 0.4904, 0.2679, 0.698], ["O", "2i", 0.0333, 0.0357, 0.171], ["O", "2i", 0.0537, 0.4707, 0.63], ["O", "2i", 0.1112, 0.4431, 0.8948], ["O", "2i", 0.1149, 0.1942, 0.3592], ["O", "2i", 0.1414, 0.0936, 0.595], ["O", "2i", 0.2145, 0.6986, 0.9592], ["O", "2i", 0.223, 0.7093, 0.6885], ["O", "2i", 0.2389, 0.2135, 0.9441], ["O", "2i", 0.2216, 0.4673, 0.1575], ["O", "2i", 0.2332, 0.7873, 0.444], ["O", "2i", 0.3379, 0.1501, 0.1936], ["O", "2i", 0.3412, 0.9194, 0.9845], ["O", "2i", 0.4676, 0.6136, 0.7665]], "relaxed_in": "r²SCAN+rVV10", "starting_structure": "a measured one from the Crystallography Open Database"}, "values": {"electron_mass_mₑ": "over 50", "electron_masses_by_direction_mₑ": {"at 20° from [1−10]": "over 50", "at 16° from [111]": "over 50", "at 17° from the normal to the ab plane": "over 50"}, "electron_mass_within_layers_mₑ": "over 50", "electron_density_of_states_mass_mₑ": 14, "effective_density_of_conduction_states_at_300_K_per_cm3": 1.3e+21, "conduction_bottom_at": "zone-boundary point k = (0, 0.5, 0)", "distance_to_the_next_conduction_band_eV": 0.08, "hole_mass_mₑ": 14, "hole_masses_by_direction_mₑ": {"at 6° from a": 7.6, "at 13° from the normal to the ac plane": 13, "normal to the ab plane": "over 50"}, "hole_mass_within_layers_mₑ": 18, "hole_density_of_states_mass_mₑ": 7.9, "effective_density_of_valence_states_at_300_K_per_cm3": 5.6e+20, "valence_top_at": "zone-boundary point k = (0.5, 0, 0)", "distance_to_the_next_valence_band_eV": 0.22}, "ground_state": {"method": "r²SCAN+rVV10", "program": "our DFT code", "energy_above_hull_meV_per_atom": 114, "magnetic_order_without_4f_moments": "none"}, "notes_on_the_results": {"notes": ["Electrons, whose edge lies at the zone-boundary point k = (0, 0.5, 0): 64 mₑ at 20° from [1−10], 170 at 16° from [111] and 270 at 17° from the normal to the ab plane, with a harmonic mean of 120. Within the layers the mass runs from 65 mₑ at 24° from [1−10] to 260 at 6° from the normal to the ab plane, with a harmonic mean of 100. Their density-of-states mass, with all bands and valleys, is 14.1 mₑ. At the edge's own wavevector, the next band lies 0.14 eV higher. Among the states within 0.1 eV of the edge, that vertical distance falls to about 0.08 eV.", "Holes, whose edge lies at the zone-boundary point k = (0.5, 0, 0): 7.59 mₑ at 6° from a, 12.7 at 13° from the normal to the ac plane and 18000 normal to the ab plane, with a harmonic mean of 14.3. Within the layers the mass runs from 9.14 mₑ at 23° from the normal to the bc plane to 950 at 6° from the normal to the ab plane, with a harmonic mean of 18.1, or 15.5 with the heavier counted as 50. Their density-of-states mass, with all bands and valleys, is 7.94 mₑ. At the edge's own wavevector, the next band lies 0.43 eV lower. Among the states within 0.1 eV of the edge, that vertical distance falls to about 0.22 eV."], "on_the_method": {"known_error": "We have no test on bands as narrow as its electrons' and holes', whose masses depend strongly on the functional, and whose real carriers often hop as small polarons."}}, "run_times": {"this_property": ["Our DFT code, r²SCAN+rVV10 single point with band energies, 4 runs (80 atoms, 18 k-points): from 28 s (bands at 46 k-points) to 1.7 min (bands at 320 k-points) on 16 vCPUs (AMD EPYC), summing to 4.2 min.", "BoltzTraP2, band interpolation and Boltzmann transport (80 atoms, 5 bands, 66 irreducible k-points): 3 s on 4 vCPUs (AMD EPYC).", "Together these used 67 vCPU-minutes."]}}